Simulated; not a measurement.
{"formula": "Hf7TiO16", "space_group": "P1", "property": "phonon spectrum", "method": {"name": "harmonic phonons by finite displacements in r²SCAN", "program": "The DFT code for the forces and phonopy 4.13 for the interpolation, with our own scripts for the force constants and sums", "known_error": "In our tests of r²SCAN on insulators without moments, the highest optical frequency at Γ, without any longitudinal shift, was typically 1.3% from the measured one (91 crystals) and the entropy at 298 K 1.2% (62), with nine in ten within about 6 and 4%, but one soft polar mode was 30% too low."}, "notes": ["The force constants are from frozen waves at 8 distinct wavevectors, on a superlattice that is at least 14 Å across.", "The LO–TO splitting is from Born charges and ε∞ found by perturbation theory with r²SCAN.", "The optical frequencies at Γ are without the shift of the longitudinal modes.", "The sums over the modes are given whether or not the crystal survives to each temperature, and leave out anharmonicity and thermal expansion.", "An instability between the calculated wavevectors could be missed, as could a weak one to a uniform strain.", "The Debye temperature is that of a Debye spectrum with the same mean frequency, and can lie far from the usual one, which rests on the sound waves.", "The dispersion's lines are in the reciprocal axes of the conventional cell, and run from Γ up to the wave that doubles the primitive cell. A point with * is interpolated, which is least sure for the lowest branches, and can make a real mode imaginary. At ζ = 0 the longitudinal modes have their shift for that direction.", "Wavevectors q are in the reciprocal axes of the conventional cell.", "The values leave out spin–orbit coupling.", "The remaining notes are on the crystal's structure and ground state.", "In a wide-gap oxide of Ti, V, Nb, Ta, Mo or W, the gap in r²SCAN is typically 0 to 15% below the measured edge of absorption, by our tests."], "structure": {"cell": {"a": 7.06, "b": 7.124, "c": 7.235, "alpha": 118.87, "beta": 119.17, "gamma": 90.49}, "sites": [["Hf", "1a", 0, 0, 0], ["Hf", "1a", 0.0075, 0.5163, 0.0634], ["Hf", "1a", 0.0269, 0.5351, 0.5632], ["Hf", "1a", 0.4781, 0.4805, 0.4979], ["Hf", "1a", 0.4913, 0.5043, 0.9958], ["Hf", "1a", 0.5164, 0.0303, 0.5565], ["Hf", "1a", 0.9709, 0.9864, 0.4948], ["Ti", "1a", 0.5167, 0.0335, 0.071], ["O", "1a", 0.0901, 0.3517, 0.2545], ["O", "1a", 0.1578, 0.5201, 0.8902], ["O", "1a", 0.1704, 0.915, 0.8098], ["O", "1a", 0.2937, 0.1664, 0.6597], ["O", "1a", 0.3516, 0.706, 0.3921], ["O", "1a", 0.3646, 0.1249, 0.3001], ["O", "1a", 0.3793, 0.6273, 0.7487], ["O", "1a", 0.4819, 0.3355, 0.1593], ["O", "1a", 0.5891, 0.8594, 0.2433], ["O", "1a", 0.6491, 0.0246, 0.9026], ["O", "1a", 0.6568, 0.4096, 0.7998], ["O", "1a", 0.8001, 0.6686, 0.6678], ["O", "1a", 0.8363, 0.2129, 0.3938], ["O", "1a", 0.8638, 0.6293, 0.3029], ["O", "1a", 0.8755, 0.1294, 0.7555], ["O", "1a", 0.9851, 0.8443, 0.1669]], "relaxed_in": "r²SCAN", "starting_structure": "an ordered model of a disordered alloy, made by putting other elements into a structure from the Materials Project or the Crystallography Open Database and relaxing it with the learned potential PET-OMat"}, "values": {"has_imaginary_modes": false, "highest_frequency_cm-1": 801, "optical_frequencies_at_gamma_cm-1": [96, 102, 104, 105, 108, 116, 118, 120, 122, 124, 131, 140, 150, 153, 169, 203, 223, 227, 230, 235, 245, 260, 268, 276, 284, 294, 296, 305, 308, 315, 328, 336, 339, 366, 373, 380, 382, 385, 396, 400, 419, 451, 462, 470, 472, 475, 487, 494, 502, 508, 511, 522, 534, 538, 547, 560, 562, 564, 589, 601, 646, 661, 677, 696, 705, 707, 716, 719, 752], "highest_longitudinal_frequency_at_gamma_cm-1": 801, "frequencies_at_zone_boundary_cm-1": {"q = (0, 0, 1/2)": [61, 77, 85, 93, 100, 105, 106, 111, 125, 132, 136, 143, 157, 161, 168, 176, 186, 195, 201, 202, 206, 212, 224, 238, 253, 264, 265, 271, 273, 287, 292, 301, 334, 346, 352, 354, 364, 366, 388, 394, 403, 410, 418, 421, 436, 444, 455, 467, 474, 481, 492, 506, 508, 511, 536, 543, 550, 554, 568, 580, 591, 606, 634, 645, 675, 682, 693, 697, 727, 739, 744, 754], "q = (1/2, 0, 1/2)": [66, 77, 81, 88, 99, 107, 111, 119, 123, 126, 129, 133, 148, 153, 161, 162, 174, 190, 200, 209, 215, 223, 227, 247, 254, 260, 269, 276, 279, 295, 304, 321, 330, 346, 352, 361, 364, 371, 384, 386, 396, 404, 409, 417, 429, 432, 458, 466, 473, 483, 494, 504, 510, 516, 538, 545, 552, 563, 581, 584, 593, 601, 615, 628, 666, 677, 699, 711, 720, 725, 758, 768], "q = (1/2, 1/2, 0)": [67, 84, 85, 88, 92, 94, 118, 120, 126, 128, 131, 143, 162, 165, 170, 178, 191, 194, 198, 199, 202, 215, 225, 228, 244, 251, 254, 261, 280, 295, 296, 297, 313, 326, 342, 346, 366, 374, 384, 390, 401, 412, 418, 435, 442, 450, 460, 462, 467, 472, 495, 497, 502, 510, 526, 531, 571, 578, 586, 593, 595, 597, 620, 623, 673, 682, 689, 702, 722, 733, 755, 763], "q = (1/2, 0, 0)": [71, 75, 82, 87, 106, 111, 116, 118, 121, 126, 133, 137, 152, 156, 162, 164, 177, 181, 200, 207, 214, 217, 236, 241, 248, 254, 264, 275, 282, 297, 307, 312, 335, 349, 352, 361, 361, 376, 384, 392, 395, 401, 411, 416, 422, 438, 457, 470, 480, 483, 493, 508, 512, 522, 526, 536, 553, 561, 575, 584, 597, 605, 618, 629, 671, 674, 703, 707, 713, 739, 755, 761], "q = (0, 1/2, 0)": [73, 78, 82, 85, 106, 108, 112, 117, 121, 127, 132, 140, 147, 154, 158, 165, 175, 187, 197, 205, 215, 222, 234, 249, 256, 261, 266, 274, 285, 295, 299, 308, 322, 344, 353, 359, 376, 379, 381, 389, 399, 401, 404, 413, 422, 437, 452, 462, 483, 487, 499, 507, 515, 522, 535, 546, 556, 567, 571, 581, 594, 606, 615, 625, 669, 680, 697, 710, 722, 729, 750, 757], "q = (0, 1/2, 1/2)": [75, 80, 84, 88, 106, 112, 116, 119, 123, 126, 134, 137, 148, 155, 161, 171, 172, 196, 196, 203, 213, 220, 233, 240, 249, 265, 269, 274, 276, 290, 305, 308, 329, 335, 339, 352, 367, 369, 384, 396, 399, 407, 417, 422, 427, 432, 458, 470, 482, 490, 494, 502, 510, 522, 536, 543, 557, 561, 576, 591, 594, 598, 613, 623, 666, 679, 701, 708, 720, 733, 757, 759], "q = (1/2, 1/2, 1/2)": [78, 87, 93, 97, 100, 104, 108, 113, 124, 144, 152, 152, 156, 165, 170, 177, 184, 188, 191, 195, 202, 207, 220, 240, 245, 258, 264, 272, 282, 287, 297, 301, 308, 315, 342, 359, 368, 374, 386, 391, 394, 402, 430, 438, 442, 448, 458, 469, 478, 495, 497, 504, 515, 521, 524, 537, 548, 562, 569, 576, 584, 590, 594, 635, 677, 700, 708, 709, 715, 725, 742, 800]}, "dispersion_cm-1": {"(ζ, 0, 0)": {"ζ = 0": [0, 0, 0, 97, 102, 104, 106, 109, 116, 118, 121, 124, 125, 131, 141, 152, 154, 169, 210, 224, 228, 232, 237, 247, 267, 275, 281, 285, 294, 296, 307, 315, 323, 330, 336, 350, 367, 374, 380, 385, 395, 398, 418, 449, 462, 462, 471, 473, 487, 490, 500, 504, 508, 522, 529, 538, 547, 560, 561, 564, 586, 599, 642, 660, 677, 683, 696, 705, 707, 718, 722, 773], "ζ = 1/4*": [45, 48, 80, 89, 98, 106, 110, 113, 120, 123, 126, 129, 135, 142, 149, 162, 166, 176, 206, 216, 221, 223, 233, 250, 258, 264, 271, 282, 287, 294, 308, 312, 330, 333, 342, 356, 366, 375, 383, 391, 394, 398, 416, 434, 443, 456, 459, 474, 482, 486, 498, 505, 510, 518, 524, 530, 549, 559, 579, 584, 590, 598, 623, 646, 675, 681, 698, 704, 710, 728, 740, 770], "ζ = 1/2": [71, 75, 82, 87, 106, 111, 116, 118, 121, 126, 133, 137, 152, 156, 162, 164, 177, 181, 200, 207, 214, 217, 236, 241, 248, 254, 264, 275, 282, 297, 307, 312, 335, 349, 352, 361, 361, 376, 384, 392, 395, 401, 411, 416, 422, 438, 457, 470, 480, 483, 493, 508, 512, 522, 526, 536, 553, 561, 575, 584, 597, 605, 618, 629, 671, 674, 703, 707, 713, 739, 755, 761]}, "(0, ζ, 0)": {"ζ = 0": [0, 0, 0, 96, 102, 104, 105, 110, 116, 118, 120, 122, 127, 131, 141, 153, 163, 170, 207, 224, 228, 231, 241, 247, 266, 268, 277, 292, 296, 299, 306, 312, 318, 329, 336, 353, 367, 374, 380, 384, 395, 397, 416, 437, 462, 470, 472, 474, 486, 493, 502, 508, 510, 522, 528, 538, 546, 560, 561, 563, 589, 600, 635, 661, 677, 684, 696, 705, 707, 718, 719, 768], "ζ = 1/4*": [44, 47, 71, 94, 97, 106, 110, 114, 120, 124, 125, 131, 134, 143, 147, 157, 170, 183, 208, 214, 220, 227, 234, 248, 259, 268, 274, 283, 289, 296, 301, 309, 317, 336, 346, 359, 363, 375, 382, 391, 393, 399, 414, 425, 443, 451, 462, 475, 485, 495, 498, 501, 515, 521, 525, 538, 552, 560, 575, 583, 589, 598, 622, 644, 673, 684, 695, 705, 716, 723, 737, 764], "ζ = 1/2": [73, 78, 82, 85, 106, 108, 112, 117, 121, 127, 132, 140, 147, 154, 158, 165, 175, 187, 197, 205, 215, 222, 234, 249, 256, 261, 266, 274, 285, 295, 299, 308, 322, 344, 353, 359, 376, 379, 381, 389, 399, 401, 404, 413, 422, 437, 452, 462, 483, 487, 499, 507, 515, 522, 535, 546, 556, 567, 571, 581, 594, 606, 615, 625, 669, 680, 697, 710, 722, 729, 750, 757]}, "(0, 0, ζ)": {"ζ = 0": [0, 0, 0, 96, 103, 104, 106, 108, 116, 118, 121, 123, 125, 131, 141, 151, 153, 169, 204, 224, 228, 230, 235, 245, 267, 275, 279, 293, 296, 305, 307, 314, 319, 329, 336, 339, 367, 375, 380, 385, 395, 400, 416, 449, 462, 468, 471, 475, 484, 494, 502, 508, 511, 521, 534, 537, 546, 560, 562, 564, 589, 600, 620, 661, 674, 693, 700, 705, 710, 718, 724, 752], "ζ = 1/4*": [40, 51, 82, 94, 98, 100, 108, 116, 120, 126, 130, 131, 138, 142, 144, 166, 171, 179, 209, 215, 218, 224, 228, 247, 263, 267, 274, 279, 288, 294, 298, 308, 327, 341, 346, 355, 365, 371, 383, 387, 393, 401, 417, 424, 435, 454, 466, 477, 480, 487, 502, 509, 518, 524, 532, 545, 547, 552, 563, 570, 589, 604, 624, 656, 674, 686, 694, 698, 720, 732, 740, 748], "ζ = 1/2": [61, 77, 85, 93, 100, 105, 106, 111, 125, 132, 136, 143, 157, 161, 168, 176, 186, 195, 201, 202, 206, 212, 224, 238, 253, 264, 265, 271, 273, 287, 292, 301, 334, 346, 352, 354, 364, 366, 388, 394, 403, 410, 418, 421, 436, 444, 455, 467, 474, 481, 492, 506, 508, 511, 536, 543, 550, 554, 568, 580, 591, 606, 634, 645, 675, 682, 693, 697, 727, 739, 744, 754]}}, "density_of_states": {"bin_width_cm-1": 50, "percent_of_modes": [0, 6, 12, 8, 8, 8, 6, 8, 7, 7, 7, 7, 4, 4, 5, 2, 0]}, "mean_frequency_cm-1": 370, "mean_frequency_by_element_cm-1": {"Hf": 163, "Ti": 290, "O": 465}, "debye_temperature_of_the_mean_frequency_K": 709, "widest_gap_cm-1": 0, "zero_point_energy_meV_per_atom": 68.8, "vibrational_free_energy_meV_per_atom": {"50 K": 69, "100 K": 67, "200 K": 59, "298 K": 43, "600 K": -41, "1000 K": -207}, "vibrational_entropy_J_per_K_mol_atoms": {"50 K": 1.2, "100 K": 4.5, "200 K": 12.0, "298 K": 18.7, "600 K": 33.5, "1000 K": 45.6}, "isochoric_heat_capacity_J_per_K_mol_atoms": {"50 K": 2.7, "100 K": 7.4, "200 K": 14.6, "298 K": 18.8, "600 K": 23.0, "1000 K": 24.2}, "isochoric_specific_heat_at_298_K_J_per_g_K": 0.29, "mean_on_site_force_constant_N_per_m": {"Hf": 366, "Ti": 293, "O": 229}, "rms_displacement_along_one_axis_at_298_K_Å": {"Hf": 0.055, "Ti": 0.069, "O": 0.071}, "rms_displacement_along_one_axis_at_0_K_Å": {"Hf": 0.027, "Ti": 0.04, "O": 0.052}, "rms_displacement_by_axis_at_298_K_Å": {"Hf": {"a": 0.055, "b": 0.055, "c": 0.055}, "Ti": {"a": 0.059, "b": 0.077, "c": 0.057}, "O": {"a": 0.071, "b": 0.072, "c": 0.069}}}, "ground_state": {"method": "r²SCAN", "program": "dft", "energy_above_hull_meV_per_atom": 38, "magnetic_order": "none"}, "notes_on_the_results": {"notes": ["The zone's boundary is listed only where a wave doubles the cell. The softest mode there has 69% of its kinetic energy on Hf, 16% on Ti and 15% on O.", "The spectrum has no gap wider than 6 cm⁻¹."]}, "run_times": {"this_property": ["r²SCAN single point, 649 runs: from 10 s (24 atoms, 4×4×4 k-mesh) to 52 s (48 atoms, 32 k-points) on 16 vCPUs (AMD EPYC), summing to 5.6 h.", "r²SCAN DFPT permittivity and Born charges with their ground state (24 atoms, 48 k-points, further k-points of its own for the field's response): 34 s on 16 vCPUs (AMD EPYC).", "phonopy, phonon spectrum and thermal properties from given force constants (24 atoms): 46 s on 4 vCPUs (Intel Xeon).", "phonopy, phonon density of states from given force constants (24 atoms): 7 s on 4 vCPUs (AMD EPYC).", "phonopy, phonon dispersion from given force constants (24 atoms): 2 s on 4 vCPUs (AMD EPYC).", "Together these used 89 vCPU-hours."]}}